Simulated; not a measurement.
{"formula": "LaRu2GeP", "space_group": "I4mm", "property": "optical response and colour of a metal", "method": {"name": "r²SCAN", "program": "dft", "known_error": "In our tests on 21 metals, its reflectance near 633 nm missed the measured one by 4 percentage points in the median, but by 19 to 28 in copper, TiN and AuAl₂, and in an earlier test by 38 in VN."}, "notes": ["The spectrum is that of independent particles, without local fields or spin–orbit coupling. The free electrons' damping isn't calculated, but taken as 0.1 eV. The transitions between bands are smeared by 0.1 eV, and their lifetimes, which would smooth peaks and dips, are left out.", "A reflectance is a flat surface's at normal incidence, and the colour is that of its mirror reflection in daylight. They and ε are means over polarisations. The film is free-standing and has that mean ε, and the sunlight is AM1.5G. The sphere is far smaller than the wavelength, and a value for a range is a mean over photon energy. The dip is the lowest clear local minimum from 390 to 750 nm, and its place is only rough.", "r²SCAN misplaces the f levels of La, so the transitions from or to them are unreliable.", "The lowest plasmon is taken as the first energy at which ε₁ rises through zero with an ε₂ under 2, or under 5 if that zero is sharp. The strongest peak of energy loss can lie far higher. Over 8 eV ε₁ often grazes zero, so the plasmon can be many eV wide, and another zero could have counted. Its energy hasn't been tested against measurement."], "structure": {"cell": {"a": 4.176, "c": 10.287}, "sites": [["La", "2a", 0, 0, 0], ["Ru", "4b", 0, 0.5, 0.2394], ["Ge", "2a", 0, 0, 0.3641], ["P", "2a", 0, 0, 0.6397]], "relaxed_in": "r²SCAN", "starting_structure": "a calculated one from the Open Quantum Materials Database"}, "values": {"unscreened_plasma_energy_of_free_electrons_eV": 3.94, "least_unscreened_plasma_energy_over_polarisations_eV": 3.15, "polarisation_of_plasmon_and_onset": "along c", "lowest_plasmon_eV": 15.85, "interband_onset_eV": null, "reflectance_percent": {"450 nm": 42, "550 nm": 46, "633 nm": 44, "650 nm": 43}, "permittivity_at_633_nm": {"ε1": 8.4, "ε2": 15}, "dip_in_reflectance": {"wavelength_nm": 390, "reflectance_percent": 39}, "interband_ε2": {"0.5 eV": 16, "0.75 eV": 22, "1 eV": 21, "1.25 eV": 15, "1.5 eV": 13, "2 eV": 15, "3 eV": 12, "5 eV": 10}, "colour_CIELAB": {"L*": 73, "a*": -2, "b*": 3, "C*": 4}, "sunlight_absorbed_by_an_opaque_piece_percent": 52, "daylight_through_a_10_nm_film_percent": 27, "width_of_hyperbolic_range_eV": 0.0, "absorption_of_a_small_sphere_in_water_um2_per_um3": {"400 to 700 nm": 13, "700 to 1350 nm": 7.2}, "mean_interband_ε2_from_800_to_2500_nm": 18}, "ground_state": {"method": "r²SCAN", "program": "dft", "energy_above_hull_meV_per_atom": 0, "magnetic_order": "none"}, "notes_on_the_results": {"notes": ["The free electrons' plasma energy is 3.94 eV (3.1 across c and 5.2 along c). The plasmon is given for light polarised along c, where the crystal conducts best. That polarisation's ε₁ first rises through zero at 1.62 eV, but with an ε₂ of 7.9 that is too damped to count as a plasmon. The lowest zero that is sharp, or has little loss, is the plasmon at 15.85 eV.", "Up to 8 eV, the mean ε₂ of the transitions between bands has local peaks of 23 at 0.9 eV and 18 at 2.2 eV. For light polarised along c, the ε₂ of the transitions between bands is already over 1 at 0.3 eV, the lowest energy that is looked at, so no onset is given. A clear window, in which it stays under 1 just above the plasmon, is looked for only where the plasmon lies under 5 eV.", "At 633 nm, depending on the polarisation, it reflects 46% across c and 39% along c, a contrast of 6 points by the unrounded values.", "Between 0.5 and 5 eV, a small sphere of it in water absorbs with its most prominent peak at 1.55 eV, where its cross-section for each volume is 10 μm² per μm³ and ε is −1.8 + 8.0i for the polarisation that absorbs most. By 5 eV that cross-section has risen further, to 42. The sphere's plasmon needs ε₁ near −3.5 and a small ε₂.", "From 0.54 eV to 1.62 eV, ε₁ is negative for one polarisation and positive for another, and that is the widest of several such stretches. But to count as hyperbolic it has to be larger in size than ε₂ in both, and no such range is 0.05 eV wide. Within that stretch it comes nearest at 1.40 eV, where ε is 11 + 16i across c and −5.9 + 8.9i along c."]}, "run_times": {"this_property": ["r²SCAN single point with independent-particle optics (5 atoms, 864 k-points, 49 empty bands): 9.5 min on 4 vCPUs (AMD EPYC)."]}}